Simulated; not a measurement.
{"formula": "MgCdTe2", "space_group": "P3m1", "property": "quasiparticle band gap", "method": {"name": "G₀W₀ from r²SCAN, without phonons or spin–orbit coupling, but for the values that name the coupling", "program": "dft", "known_error": "In our tests on 16 semiconductors with heavy atoms, none an oxide, G₀W₀ from r²SCAN missed the measured band gap by 0.2 eV on average without spin–orbit coupling, and by 0.13 with it."}, "notes": ["For the gap with spin–orbit coupling, each band edge is moved as the coupling moves it in r²SCAN.", "The DFT code gives the quasiparticle levels, and our own scripts extrapolate them in plane waves and k-points and interpolate them onto a denser mesh of k-points."], "values": {"band_gap_eV": 2.63, "gap_type": "direct", "valence_top_at": "Γ", "conduction_bottom_at": "Γ", "least_direct_gap_eV": 2.63, "numerical_error_eV": 0.06, "quasiparticle_weight_at_valence_top": 0.78, "quasiparticle_weight_at_conduction_bottom": 0.8, "gap_between_the_same_states_in_r²SCAN_eV": 1.89, "gap_between_the_same_states_with_bare_exchange_eV": 7.5, "band_gap_with_spin_orbit_eV": 2.37, "least_direct_gap_with_spin_orbit_eV": 2.37}, "structure": {"cell": {"a": 4.584, "c": 7.483}, "sites": [["Mg", "1a", 0, 0, 0], ["Cd", "1b", "1/3", "2/3", 0.4951], ["Te", "1a", 0, 0, 0.6266], ["Te", "1b", "1/3", "2/3", 0.1175]], "relaxed_in": "r²SCAN+rVV10", "starting_structure": "a calculated one from the Alexandria database"}, "ground_state": {"method": "r²SCAN+rVV10", "program": "dft", "energy_above_hull_meV_per_atom": 4, "band_gap_eV": 1.85, "band_gap_with_spin_orbit_eV": 1.6, "magnetic_order": "none"}, "notes_on_the_results": {"notes": ["G₀W₀ starts from r²SCAN without rVV10, whose gap on this structure is 1.89 eV.", "On 64 k-points, with the screening and the empty bands cut off at 100 eV, G₀W₀'s gap is an unconverged 2.54 eV. Extrapolating the mesh, from 18 and 64 points, changes that by +0.03 eV. Extrapolating the basis, by runs with harder PAW files and cutoffs of up to 260 eV on a coarser mesh, and by a remainder that is fitted to higher cutoffs in small cells, changes it by +0.05 eV. The numerical error is about ±0.06 eV, mostly from the basis."]}, "run_times": {"this_property": ["G₀W₀@r²SCAN quasiparticle energies with their ground state, 6 runs (4 atoms): from 9 s (2×2×2 k-mesh, 340 bands, 100 eV screening cutoff) to 49 s (2×2×2 k-mesh, 1,327 bands, 260 eV screening cutoff) on 4 vCPUs (AMD EPYC), summing to 2.1 min.", "r²SCAN+rVV10 single point with band energies (4 atoms, 75 k-points, bands at 13 k-points): 7 s on 4 vCPUs (AMD EPYC).", "r²SCAN single point, 2 runs (4 atoms): 5 s (75 k-points) and 7 s (320 k-points) on 4 vCPUs (AMD EPYC).", "r²SCAN single point with band energies, 2 runs (4 atoms, 75 k-points): 5 s (bands at 7 k-points) and 9 s (bands at 68 k-points) on 4 vCPUs (AMD EPYC).", "r²SCAN+SOC single point with band energies (4 atoms, 75 k-points, with a search for the band edges over many further k-points): 6 s on 16 vCPUs (AMD EPYC).", "Together these used 12 vCPU-minutes."]}}